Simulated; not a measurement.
{"formula": "CuAs7PS7Cl", "space_group": "P2_1/c", "property": "orbital make-up of the electronic states", "method": {"name": "r²SCAN+rVV10, with Löwdin's projections of the states", "program": "our DFT code", "known_error": "In our tests on 61 crystals, our DFT code and VASP agreed within 0.05 eV on a centre and 1 point on a share nine times in ten, but another choice of orbitals often changes a share by 10 to 60% of itself, and typically moves a centre by 0.1 eV, or by 0.3 for an early metal's d and 0.7 for a metal's p."}, "notes": ["Our DFT code projects the states on free atoms' orbitals, made orthogonal by Löwdin's method, and our own script averages over energy, so counts and shares are approximate.", "A shell's centre is the mean energy of the middle 80% of its filled states, over all its element's atoms, and its marks are the means around their 10% and 90% points. Its count includes its share of the bonds, so a formally empty shell has one too.", "Energies are from the valence-band top, and states are counted down to −12 eV, or −17 for As 4s, As 4p, P 3p, S 3p and Cl 3p. A shell may have gaps between its marks, so its centre is a mean and needn't be a level. Weight in a distant band can pull a mark far out, and the centre too.", "The shares of the highest filled and the lowest empty state are means over any states that are degenerate with them. Those within 0.3 eV can differ, since a flatter band nearby can outweigh that state.", "The rest of the states lies in shells that aren't named, such as most elements' outer s, or in no orbital, as between the atoms. Most metals' empty p shells aren't projected on, so their neighbours' counts and shares take in part of that weight.", "The remaining notes are on the crystal's structure and ground state.", "r²SCAN+rVV10 puts Cu's and Ag's filled d levels too high, so such a compound's gap is typically 0.6 to 1.1 eV too narrow, and can close."], "values": {"filled_shells": {"Cu 3d": {"electrons_per_atom": 9.7, "centre_eV": -1.41, "lower_mark_eV": -3.3, "upper_mark_eV": -0.2}, "As 4s": {"electrons_per_atom": 1.8, "centre_eV": -9.85, "lower_mark_eV": -14.6, "upper_mark_eV": -3.1}, "As 4p": {"electrons_per_atom": 3.0, "centre_eV": null, "lower_mark_eV": null, "upper_mark_eV": -0.5}, "P 3p": {"electrons_per_atom": 3.1, "centre_eV": null, "lower_mark_eV": null, "upper_mark_eV": -0.9}, "S 3p": {"electrons_per_atom": 4.4, "centre_eV": -3.06, "lower_mark_eV": null, "upper_mark_eV": -0.8}, "Cl 3p": {"electrons_per_atom": 5.6, "centre_eV": -2.62, "lower_mark_eV": -4.4, "upper_mark_eV": -0.7}}, "shares_within_0.3_eV_of_the_valence_band_top_percent": {"S 3p": 31, "Cu 3d": 31, "As 4p": 23, "Cl 3p": 6, "P 3p": 4, "As 4s": 2, "the rest": 4}, "shares_within_0.3_eV_of_the_conduction_band_bottom_percent": {"As 4p": 55, "S 3p": 25, "As 4s": 7, "Cl 3p": 1, "Cu 3d": 1, "the rest": 11}, "shares_of_the_highest_filled_state_percent": {"S 3p": 36, "Cu 3d": 29, "As 4p": 16, "Cl 3p": 8, "P 3p": 6, "As 4s": 2, "the rest": 4}, "shares_of_the_lowest_empty_state_percent": {"As 4p": 60, "S 3p": 21, "As 4s": 5, "Cl 3p": 1, "Cu 3d": 1, "the rest": 12}}, "structure": {"cell": {"a": 9.546, "b": 13.282, "c": 13.577, "beta": 96.26}, "sites": [["Cu", "4e", 0.1247, 0.1687, 0.2125], ["As", "4e", 0.0367, 0.1398, 0.9417], ["As", "4e", 0.0992, 0.1078, 0.494], ["As", "4e", 0.1154, 0.6679, 0.9218], ["As", "4e", 0.1406, 0.7493, 0.1665], ["As", "4e", 0.3322, 0.5358, 0.3031], ["As", "4e", 0.4249, 0.0638, 0.6699], ["As", "4e", 0.4778, 0.1165, 0.8469], ["P", "4e", 0.3209, 0.0853, 0.2099], ["S", "4e", 0.0064, 0.6084, 0.1649], ["S", "4e", 0.0583, 0.6655, 0.4128], ["S", "4e", 0.214, 0.2479, 0.9807], ["S", "4e", 0.2747, 0.6905, 0.0535], ["S", "4e", 0.3121, 0.5403, 0.6153], ["S", "4e", 0.3799, 0.0246, 0.3502], ["S", "4e", 0.4961, 0.6574, 0.3261], ["Cl", "4e", 0.1509, 0.1582, 0.7357]], "relaxed_in": "r²SCAN+rVV10", "starting_structure": "a measured one from the Crystallography Open Database"}, "ground_state": {"method": "r²SCAN+rVV10", "program": "our DFT code", "energy_above_hull_meV_per_atom": 0, "magnetic_order": "none"}, "notes_on_the_results": {"notes": ["Part of As 4p lies far down, among the s bands, which pull its lower mark down to −10.2 eV, and can pull its centre too, which comes out at −3.29 eV, so neither is given as a value.", "Part of P 3p lies far down, among the s bands, which pull its lower mark down to −13.1 eV, and can pull its centre too, which comes out at −5.50 eV, so neither is given as a value.", "Part of S 3p lies far down, among the s bands, which pull its lower mark down to −7.4 eV, so that isn't given as a value."]}, "run_times": {"this_property": ["Our DFT code, r²SCAN+rVV10 single point with density of states (68 atoms, 3×3×3 k-mesh, 150-point k-mesh for the density of states): 14 min on 16 vCPUs (Intel Xeon)."]}}